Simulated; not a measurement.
{"formula": "SrAlAmO4", "space_group": "I4mm", "property": "orbital make-up of the electronic states", "method": {"name": "r²SCAN, with Löwdin's projections of the states", "program": "our DFT code", "known_error": "In our tests on 61 crystals, our DFT code and VASP agreed within 0.05 eV on a centre and 1 point on a share nine times in ten, but another choice of orbitals often changes a share by 10 to 60% of itself, and typically moves a centre by 0.1 eV, or by 0.3 for an early metal's d and 0.7 for a metal's p."}, "notes": ["Our DFT code projects the states on free atoms' orbitals, made orthogonal by Löwdin's method, and our own script averages over energy, so counts and shares are approximate.", "The remaining notes are on the crystal's structure and ground state.", "Nearly all the compounds of Am from which the hull is built are copies of like elements' compounds, so a missing competing phase is likelier than usual.", "A partly filled 5f shell has several states in r²SCAN, and a calculation can end in one that is up to 0.1 eV per atom above the lowest, with another gap and another ranking of the magnetic orders. In our tests against measurement, r²SCAN bound trivalent americium too weakly, by about 0.8 eV for each Am atom, and tetravalent by 0.4. So it can make americium divalent where it really isn't.", "The ground state's moments on americium are the spins alone, without the orbital moments that spin–orbit coupling brings. In trivalent americium, the usual kind, the orbital moment cancels the spin, so americium may really have no moment.", "r²SCAN puts the filled 5f levels of americium too high and the empty ones too low, so the real gap may be much wider than r²SCAN's, as it was by 1.5 to 2 eV in our tests of three dioxides.", "r²SCAN can choose the wrong magnetic order, or give one to a crystal that really has none."], "caution": "The crystal's structure or ground state is in some doubt; see the notes after the results.", "structure": {"cell": {"a": 3.73, "c": 12.337}, "sites": [["Sr", "2a", 0, 0, 0], ["Al", "2a", 0, 0, 0.3599], ["Am", "2a", 0, 0, 0.7148], ["O", "2a", 0, 0, 0.1969], ["O", "2a", 0, 0, 0.5224], ["O", "4b", 0, 0.5, 0.3511]], "relaxed_in": "r²SCAN", "starting_structure": "a guess, made by putting other elements into another crystal's structure, with its cell estimated from like compounds, by learned potentials and a fit to DFT's volumes"}, "values": {"filled_shells": null, "shares_of_the_band_edges_percent": null}, "ground_state": {"method": "r²SCAN", "program": "our DFT code", "energy_above_hull_meV_per_atom": 18, "magnetic_order": "antiferromagnetic"}, "notes_on_the_results": {"notes": ["A run for this analysis departs from the ground state's: the gap between the same k-points is 0.18 eV in place of 0.43. So one of the two isn't converged, or they are in different states. For that reason its figures, which follow, don't count as the crystal's values. Filled states per atom, of the shells that this analysis covers, with their centre, and in brackets their mean energies around the 10% and the 90% mark: Al 3p, 0.7 electrons at −5.27 eV (−6.91 to −3.43); Am 6d, 1.2 electrons at −3.95 eV (−5.92 to −2.16); Am 5f, 6.2 electrons at −0.92 eV (−2.66 to −0.23); O 2p, 5.1 electrons at −3.58 eV (−5.94 to −2.13). Energies are from the valence-band top, and states are counted down to −12 eV. A shell may have gaps between its marks, and a little weight in a distant band can pull either one far out. The d shell of Am is wide enough to take in part of its neighbours' states, so its count can be too high. In reality the 5f states of Am are much changed by spin–orbit coupling and by correlation, which are left out, so their figures are only a rough guide.", "A run for this analysis departs from the ground state's: the gap between the same k-points is 0.18 eV in place of 0.43. So one of the two isn't converged, or they are in different states. For that reason its figures, which follow, don't count as the crystal's values. States within 0.3 eV of the valence-band top: 85% Am 5f, 12% O 2p and 1% Am 6d. The highest filled state itself is 78% Am 5f, 19% O 2p and 2% Am 6d. States within 0.3 eV of the conduction-band bottom: 88% Am 5f, 8% O 2p and 1% Am 6d. The lowest empty state itself is 93% Am 5f and 5% O 2p. The analysis covers only Sr 4d, Al 3p, Am 6d, Am 5f and O 2p, so any other shell, such as the s of Sr and Am, counts among the other orbitals, however large its part. In reality the 5f states of Am are much changed by spin–orbit coupling and by correlation, which are left out, so their figures are only a rough guide.", "The remaining notes are on the crystal's structure and ground state.", "In its magnetic order, a distortion strains the crystal by up to 0.7%, which is averaged out in the structure that is given."]}, "run_times": {"this_property": ["Our DFT code, r²SCAN single point with density of states, 4 runs (14 atoms, 1,584-point k-mesh for the density of states, spin-polarised): from 75 s (6×6×6 k-mesh) to 2.0 min (648 k-points) on 16 vCPUs (Intel Xeon), summing to 6.7 min.", "Of these, the runs added for the analysis of the shells (methods run: r²SCAN) used 55 vCPU-minutes.", "Of these, the runs added for the analysis of the band edges (methods run: r²SCAN) used 52 vCPU-minutes.", "A calculation may also rest on runs that weren't added for it."]}}